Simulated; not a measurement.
{"formula": "La2Ru3", "space_group": "Fdd2", "property": "Mössbauer parameters", "of": {"nucleus": "99Ru"}, "method": {"name": "r²SCAN", "program": "dft", "known_error": "In our tests its isomer shifts missed 11 measured ones by 0.06 mm/s on average, of a range of 1.9."}, "notes": ["The parameters are for atoms at rest. Velocities are for the γ ray of 89.4 keV. The coupling is eQVzz, for the excited level's tabulated quadrupole moment Q of +231 mb (Stone, IAEA, INDC(NDS)-0833, 2021). A site's number counts its element's sites in the structure's order.", "The isomer shift is against Ru metal, from the density at the nucleus by a straight line that is fitted to the measured shifts of 11 sites. Four of those are complex ions, which we calculated in salts of our own choice. We haven't compared this nucleus's calculated couplings with measured ones.", "Where the asymmetry is near 1, the signs and Vzz's axis say little."], "caution": "The crystal's structure or ground state is in some doubt; see the notes after the results.", "structure": {"cell": {"a": 10.444, "b": 15.145, "c": 5.643}, "sites": [["La", "16b", 0.0842, 0.2045, 0], ["Ru", "8a", 0, 0, 0.268], ["Ru", "16b", 0.094, 0.1288, 0.4605]], "relaxed_in": "r²SCAN", "starting_structure": "a calculated one from the Alexandria database"}, "values": {"sites": {"Ru1": {"isomer_shift_mm_per_s": 0.3, "quadrupole_coupling_mm_per_s": 0.26, "Vzz_1e21_V_per_m2": 3.38, "asymmetry": 0.82, "Vzz_axis": "at 32° to its shortest bond (to Ru)"}, "Ru2": {"isomer_shift_mm_per_s": 0.16, "quadrupole_coupling_mm_per_s": -0.64, "Vzz_1e21_V_per_m2": -8.3, "asymmetry": 0.15, "Vzz_axis": "at 64° to its shortest bond (to Ru)"}}, "mean_isomer_shift_mm_per_s": 0.21}, "ground_state": {"method": "r²SCAN", "program": "dft", "energy_above_hull_meV_per_atom": 27, "magnetic_order": "none"}, "notes_on_the_results": {"notes": ["By Löwdin's projections, Ru1's d orbitals hold 7.23 electrons, and dxy + dx²−y² − (dxz + dyz)/2 − dz² is +0.20, with z along the axis of Vzz; Ru2's d orbitals hold 7.37 electrons, and dxy + dx²−y² − (dxz + dyz)/2 − dz² is +0.05, with z along the axis of Vzz. These counts move charge from anions to cations, so they compare only between sites with like neighbours, and to about 0.03 electron. A positive imbalance makes Vzz more positive, but uneven p orbitals, which aren't counted, often outweigh it.", "The remaining notes are on the crystal's structure and ground state.", "Another structure of this formula, one from Alexandria in space group Cmce, lies 14 meV per atom below the crystal."]}, "run_times": {"this_property": ["r²SCAN single point with electric field gradients, 2 runs (10 atoms): 41 s (864 k-points) and 90 s (2,025 k-points) on 16 vCPUs (Intel Xeon).", "r²SCAN single point (10 atoms, 480 k-points): 1.7 min on 4 vCPUs (Intel Xeon).", "Together these used 42 vCPU-minutes."]}}